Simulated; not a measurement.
{"material": "amorphous Sm₀.₇B₀.₃O₁.₅ on GaN", "family": "amorphous insulators on GaN and silicon carbide", "design": {"channel": "GaN", "host": "Sm", "guest": "B", "share": 0.3, "nitrogen": 0}, "what": "one periodic stack of amorphous Sm₀.₇B₀.₃O₁.₅ and GaN(0001), with two interfaces", "formula": "Ga120Sm31B13H18N120O75", "method": "Quenched from the melt with the learned potential PET-MAD, and partly relaxed in r²SCAN (our DFT code) with the channel's inner planes held. The barriers use this stack's line-up, HSE06 edges for the channel, and dielectric-dependent PBE0 edges for the vibrating glass. The channel is two mirrored halves, whose backs are capped with hydrogen and face each other across a gap.", "check_against_measurements": {"summary": "Barriers for holes were compared with 18 photoemission values from three groups, mostly of simple oxides on GaN. A change of insulator within one group's values was 0.63 eV off, against 1.03 eV for predicting no change, but among the metal oxides alone it was hardly better than predicting no change. Barriers for electrons failed the same check (1.6 eV off, no better than no change), and oxynitrides, the interface's own dipole and the other properties are unchecked.", "properties": {"barrier for holes": {"bar": "missed, with an error in a change of 0.63 eV, where 0.5 was allowed and predicting no change gives 1.03", "least_change_taken_as_resolved": "0.65 eV"}}, "failed": {"barrier for electrons": "an error in a change of 1.63 eV, against a bar of 0.50 and 1.60 for predicting no change"}}, "known_limit": "Against 12 measured cases on GaN and SiC, ten of this method's conduction edges were within about 0.8 eV, as often high as low. MgO's was about 3 eV too low, and that of an oxide of Al and Ti 1.5 eV too high. So a change in the barrier for electrons between insulators was no better than predicting none. Where our DFT code holds a lanthanide's 4f shell in the core, it uses pslibrary's PAW files with an added f projector. That projector was set by agreement with VASP, so a repeat in VASP isn't wholly independent.", "caveats": ["The learned potential treated Sm as Y. DFT has Sm with its 4f shell in the core, so the edges leave out any 4f levels.", "By our own rule, a cell is partly crystallised if its cations' strongest Bragg peak is over half a perfect crystal's. Glassy ones have 0.15 to 0.4 of it, and some lie between.", "The hybrid's gaps of these glasses can miss those of real films by about 2 eV either way. Silica's is 9.9 eV against a measured 8.9 (Afanas'ev and Stesmans, 2000), and MgO's barriers on GaN are 2.3 eV for holes and 0.1 for electrons, against a measured 1.2 and 2.8 (Supardan and colleagues, 2019)."], "quench_ps": 13.8, "partly_crystallised": false, "strongest_bragg_peak_of_the_cations": 0.359, "barriers_ev": {"electrons": 1.729, "holes": 1.234}, "r2scan_gap_at_one_k_point_ev": 2.297, "largest_force_left_ev_angstrom": 0.129, "structure_from_learned_potential": {"lattice_angstrom": [[9.567, 5.524, 0.0], [-9.567, 5.524, 0.0], [0.0, 0.0, 45.432]], "sites_fractional": [["Ga", 0.0034, 0.4986, 0.6081], ["Ga", 0.1555, 0.8234, 0.6206], ["Ga", 0.9999, 0.9938, 0.6179], ["Ga", 0.1692, 0.3324, 0.6156], ["Ga", 0.3365, 0.668, 0.6193], ["Ga", 0.3383, 0.1698, 0.6194], ["Ga", 0.4979, 0.4963, 0.6182], ["Ga", 0.6672, 0.8303, 0.6181], ["Ga", 0.4991, 0.9991, 0.619], ["Ga", 0.6695, 0.3302, 0.6206], ["Ga", 0.8298, 0.6634, 0.6162], ["Ga", 0.8349, 0.1635, 0.6192], ["N", 0.1704, 0.6669, 0.6029], ["N", 0.3276, 0.9958, 0.6061], ["N", 0.1692, 0.1636, 0.6038], ["N", 0.3343, 0.502, 0.6032], ["N", 0.5004, 0.8332, 0.6041], ["N", 0.5057, 0.3329, 0.6041], ["N", 0.6619, 0.6618, 0.6032], ["N", 0.8348, 0.9982, 0.6034], ["N", 0.6679, 0.1645, 0.6046], ["N", 0.8337, 0.4959, 0.603], ["N", 0.9978, 0.8281, 0.6028], ["N", 0.999, 0.3289, 0.6026], ["Ga", 0.1701, 0.6697, 0.5597], ["Ga", 0.3325, 0.9997, 0.562], ["Ga", 0.1673, 0.1653, 0.5608], ["Ga", 0.3342, 0.5012, 0.5606], ["Ga", 0.5005, 0.8337, 0.5611], ["Ga", 0.5008, 0.3332, 0.5612], ["Ga", 0.6653, 0.6662, 0.5605], ["Ga", 0.8335, 0.9995, 0.5609], ["Ga", 0.6668, 0.1664, 0.5615], ["Ga", 0.8307, 0.4991, 0.5596], ["Ga", 0.0004, 0.8331, 0.5605], ["Ga", 0.9993, 0.3301, 0.5592], ["N", 0.0, 0.5, 0.5463], ["N", 0.1667, 0.8333, 0.5463], ["N", 0.0, 0.0, 0.5463], ["N", 0.1667, 0.3333, 0.5463], ["N", 0.3333, 0.6667, 0.5463], ["N", 0.3333, 0.1667, 0.5463], ["N", 0.5, 0.5, 0.5463], ["N", 0.6667, 0.8333, 0.5463], ["N", 0.5, 0.0, 0.5463], ["N", 0.6667, 0.3333, 0.5463], ["N", 0.8333, 0.6667, 0.5463], ["N", 0.8333, 0.1667, 0.5463], ["Ga", 0.0, 0.5, 0.5032], ["Ga", 0.1667, 0.8333, 0.5032], ["Ga", 0.0, 0.0, 0.5032], ["Ga", 0.1667, 0.3333, 0.5032], ["Ga", 0.3333, 0.6667, 0.5032], ["Ga", 0.3333, 0.1667, 0.5032], ["Ga", 0.5, 0.5, 0.5032], ["Ga", 0.6667, 0.8333, 0.5032], ["Ga", 0.5, 0.0, 0.5032], ["Ga", 0.6667, 0.3333, 0.5032], ["Ga", 0.8333, 0.6667, 0.5032], ["Ga", 0.8333, 0.1667, 0.5032], ["N", 0.1667, 0.6667, 0.4892], ["N", 0.3333, 1.0, 0.4892], ["N", 0.1667, 0.1667, 0.4892], ["N", 0.3333, 0.5, 0.4892], ["N", 0.5, 0.8333, 0.4892], ["N", 0.5, 0.3333, 0.4892], ["N", 0.6667, 0.6667, 0.4892], ["N", 0.8333, 1.0, 0.4892], ["N", 0.6667, 0.1667, 0.4892], ["N", 0.8333, 0.5, 0.4892], ["N", 0.0, 0.8333, 0.4892], ["N", 1.0, 0.3333, 0.4892], ["Ga", 0.1667, 0.6667, 0.4461], ["Ga", 0.3333, 1.0, 0.4461], ["Ga", 0.1667, 0.1667, 0.4461], ["Ga", 0.3333, 0.5, 0.4461], ["Ga", 0.5, 0.8333, 0.4461], ["Ga", 0.5, 0.3333, 0.4461], ["Ga", 0.6667, 0.6667, 0.4461], ["Ga", 0.8333, 1.0, 0.4461], ["Ga", 0.6667, 0.1667, 0.4461], ["Ga", 0.8333, 0.5, 0.4461], ["Ga", 0.0, 0.8333, 0.4461], ["Ga", 1.0, 0.3333, 0.4461], ["N", 0.0, 0.5, 0.432], ["N", 0.1667, 0.8333, 0.432], ["N", 0.0, 0.0, 0.432], ["N", 0.1667, 0.3333, 0.432], ["N", 0.3333, 0.6667, 0.432], ["N", 0.3333, 0.1667, 0.432], ["N", 0.5, 0.5, 0.432], ["N", 0.6667, 0.8333, 0.432], ["N", 0.5, 0.0, 0.432], ["N", 0.6667, 0.3333, 0.432], ["N", 0.8333, 0.6667, 0.432], ["N", 0.8333, 0.1667, 0.432], ["Ga", 0.0, 0.5, 0.3889], ["Ga", 0.1667, 0.8333, 0.3889], ["Ga", 0.0, 0.0, 0.3889], ["Ga", 0.1667, 0.3333, 0.3889], ["Ga", 0.3333, 0.6667, 0.3889], ["Ga", 0.3333, 0.1667, 0.3889], ["Ga", 0.5, 0.5, 0.3889], ["Ga", 0.6667, 0.8333, 0.3889], ["Ga", 0.5, 0.0, 0.3889], ["Ga", 0.6667, 0.3333, 0.3889], ["Ga", 0.8333, 0.6667, 0.3889], ["Ga", 0.8333, 0.1667, 0.3889], ["N", 0.1667, 0.6667, 0.3748], ["N", 0.3333, 1.0, 0.3748], ["N", 0.1667, 0.1667, 0.3748], ["N", 0.3333, 0.5, 0.3748], ["N", 0.5, 0.8333, 0.3748], ["N", 0.5, 0.3333, 0.3748], ["N", 0.6667, 0.6667, 0.3748], ["N", 0.8333, 1.0, 0.3748], ["N", 0.6667, 0.1667, 0.3748], ["N", 0.8333, 0.5, 0.3748], ["N", 0.0, 0.8333, 0.3748], ["N", 1.0, 0.3333, 0.3748], ["H", 0.3333, 1.0, 0.3524], ["H", 0.1667, 0.1667, 0.3524], ["H", 0.3333, 0.5, 0.3524], ["H", 0.5, 0.8333, 0.3524], ["H", 0.6667, 0.6667, 0.3524], ["H", 0.6667, 0.1667, 0.3524], ["H", 0.8333, 0.5, 0.3524], ["H", 0.0, 0.8333, 0.3524], ["H", 1.0, 0.3333, 0.3524], ["Ga", 0.9966, 0.4975, 0.9987], ["Ga", 0.1617, 0.829, 0.9997], ["Ga", 0.0051, 0.0038, 0.9994], ["Ga", 0.1583, 0.3329, 0.9998], ["Ga", 0.3318, 0.6688, 0.0011], ["Ga", 0.3285, 0.1626, 0.0024], ["Ga", 0.4953, 0.4968, 0.9977], ["Ga", 0.6661, 0.8303, 0.9988], ["Ga", 0.5041, 0.0003, 0.0022], ["Ga", 0.6631, 0.3252, 0.9979], ["Ga", 0.8257, 0.6635, 0.0001], ["Ga", 0.8306, 0.168, 0.0026], ["N", 0.1618, 0.664, 0.0144], ["N", 0.3316, 0.9955, 0.0139], ["N", 0.165, 0.169, 0.0149], ["N", 0.3302, 0.4986, 0.0135], ["N", 0.5021, 0.8329, 0.0145], ["N", 0.4989, 0.3311, 0.0125], ["N", 0.6597, 0.6622, 0.0141], ["N", 0.8354, 0.9999, 0.013], ["N", 0.6647, 0.1664, 0.0161], ["N", 0.8272, 0.4952, 0.0129], ["N", 0.9969, 0.8336, 0.0133], ["N", 0.995, 0.3339, 0.0152], ["Ga", 0.1656, 0.6659, 0.057], ["Ga", 0.333, 0.9988, 0.0572], ["Ga", 0.1659, 0.1672, 0.0575], ["Ga", 0.3335, 0.4996, 0.0565], ["Ga", 0.5008, 0.833, 0.0573], ["Ga", 0.5012, 0.3343, 0.0564], ["Ga", 0.6654, 0.6659, 0.0568], ["Ga", 0.8336, 0.9995, 0.0567], ["Ga", 0.6665, 0.1675, 0.0581], ["Ga", 0.8325, 0.4988, 0.0563], ["Ga", 0.9996, 0.8335, 0.0567], ["Ga", 0.9999, 0.3342, 0.0575], ["N", 0.0, 0.5, 0.0713], ["N", 0.1667, 0.8333, 0.0713], ["N", 0.0, 0.0, 0.0713], ["N", 0.1667, 0.3333, 0.0713], ["N", 0.3333, 0.6667, 0.0713], ["N", 0.3333, 0.1667, 0.0713], ["N", 0.5, 0.5, 0.0713], ["N", 0.6667, 0.8333, 0.0713], ["N", 0.5, 0.0, 0.0713], ["N", 0.6667, 0.3333, 0.0713], ["N", 0.8333, 0.6667, 0.0713], ["N", 0.8333, 0.1667, 0.0713], ["Ga", 0.0, 0.5, 0.1143], ["Ga", 0.1667, 0.8333, 0.1143], ["Ga", 0.0, 0.0, 0.1143], ["Ga", 0.1667, 0.3333, 0.1143], ["Ga", 0.3333, 0.6667, 0.1143], ["Ga", 0.3333, 0.1667, 0.1143], ["Ga", 0.5, 0.5, 0.1143], ["Ga", 0.6667, 0.8333, 0.1143], ["Ga", 0.5, 0.0, 0.1143], ["Ga", 0.6667, 0.3333, 0.1143], ["Ga", 0.8333, 0.6667, 0.1143], ["Ga", 0.8333, 0.1667, 0.1143], ["N", 0.1667, 0.6667, 0.1284], ["N", 0.3333, 1.0, 0.1284], ["N", 0.1667, 0.1667, 0.1284], ["N", 0.3333, 0.5, 0.1284], ["N", 0.5, 0.8333, 0.1284], ["N", 0.5, 0.3333, 0.1284], ["N", 0.6667, 0.6667, 0.1284], ["N", 0.8333, 1.0, 0.1284], ["N", 0.6667, 0.1667, 0.1284], ["N", 0.8333, 0.5, 0.1284], ["N", 0.0, 0.8333, 0.1284], ["N", 1.0, 0.3333, 0.1284], ["Ga", 0.1667, 0.6667, 0.1715], ["Ga", 0.3333, 1.0, 0.1715], ["Ga", 0.1667, 0.1667, 0.1715], ["Ga", 0.3333, 0.5, 0.1715], ["Ga", 0.5, 0.8333, 0.1715], ["Ga", 0.5, 0.3333, 0.1715], ["Ga", 0.6667, 0.6667, 0.1715], ["Ga", 0.8333, 1.0, 0.1715], ["Ga", 0.6667, 0.1667, 0.1715], ["Ga", 0.8333, 0.5, 0.1715], ["Ga", 0.0, 0.8333, 0.1715], ["Ga", 1.0, 0.3333, 0.1715], ["N", 0.0, 0.5, 0.1856], ["N", 0.1667, 0.8333, 0.1856], ["N", 0.0, 0.0, 0.1856], ["N", 0.1667, 0.3333, 0.1856], ["N", 0.3333, 0.6667, 0.1856], ["N", 0.3333, 0.1667, 0.1856], ["N", 0.5, 0.5, 0.1856], ["N", 0.6667, 0.8333, 0.1856], ["N", 0.5, 0.0, 0.1856], ["N", 0.6667, 0.3333, 0.1856], ["N", 0.8333, 0.6667, 0.1856], ["N", 0.8333, 0.1667, 0.1856], ["Ga", 0.0, 0.5, 0.2287], ["Ga", 0.1667, 0.8333, 0.2287], ["Ga", 0.0, 0.0, 0.2287], ["Ga", 0.1667, 0.3333, 0.2287], ["Ga", 0.3333, 0.6667, 0.2287], ["Ga", 0.3333, 0.1667, 0.2287], ["Ga", 0.5, 0.5, 0.2287], ["Ga", 0.6667, 0.8333, 0.2287], ["Ga", 0.5, 0.0, 0.2287], ["Ga", 0.6667, 0.3333, 0.2287], ["Ga", 0.8333, 0.6667, 0.2287], ["Ga", 0.8333, 0.1667, 0.2287], ["N", 0.1667, 0.6667, 0.2428], ["N", 0.3333, 1.0, 0.2428], ["N", 0.1667, 0.1667, 0.2428], ["N", 0.3333, 0.5, 0.2428], ["N", 0.5, 0.8333, 0.2428], ["N", 0.5, 0.3333, 0.2428], ["N", 0.6667, 0.6667, 0.2428], ["N", 0.8333, 1.0, 0.2428], ["N", 0.6667, 0.1667, 0.2428], ["N", 0.8333, 0.5, 0.2428], ["N", 0.0, 0.8333, 0.2428], ["N", 1.0, 0.3333, 0.2428], ["H", 0.3333, 1.0, 0.2652], ["H", 0.1667, 0.1667, 0.2652], ["H", 0.3333, 0.5, 0.2652], ["H", 0.5, 0.8333, 0.2652], ["H", 0.6667, 0.6667, 0.2652], ["H", 0.6667, 0.1667, 0.2652], ["H", 0.8333, 0.5, 0.2652], ["H", 0.0, 0.8333, 0.2652], ["H", 1.0, 0.3333, 0.2652], ["O", 0.7602, 0.4102, 0.7188], ["Sm", 0.6734, 0.9934, 0.6832], ["O", 0.3378, 0.3354, 0.7001], ["Sm", 0.9072, 0.3144, 0.7321], ["O", 0.6827, 0.1324, 0.9185], ["O", 0.7117, 0.8824, 0.8966], ["Sm", 0.5579, 0.244, 0.6996], ["Sm", 0.9301, 0.3412, 0.9232], ["O", 0.499, 0.8731, 0.718], ["Sm", 0.3116, 0.8432, 0.6851], ["Sm", 0.8953, 0.5256, 0.68], ["O", 0.6885, 0.8327, 0.9588], ["B", 0.2726, 0.9045, 0.8146], ["B", 0.172, 0.3852, 0.8175], ["O", 0.9815, 0.4976, 0.9583], ["O", 0.0239, 0.5518, 0.8309], ["O", 0.4913, 0.3975, 0.8319], ["Sm", 0.9705, 0.6609, 0.9341], ["Sm", 0.1491, 0.2668, 0.8795], ["Sm", 0.8507, 0.9243, 0.8542], ["O", 0.1593, 0.3277, 0.6553], ["O", 0.6575, 0.1265, 0.7211], ["O", 0.8619, 0.7696, 0.7756], ["B", 0.0613, 0.791, 0.7251], ["O", 0.7175, 0.7508, 0.8175], ["Sm", 0.3447, 0.8691, 0.9365], ["O", 0.5345, 0.014, 0.961], ["O", 0.1721, 0.767, 0.7302], ["O", 0.675, 0.8271, 0.6582], ["Sm", 0.8365, 0.0172, 0.9334], ["O", 0.4974, 0.0004, 0.6596], ["Sm", 0.1908, 0.6281, 0.8625], ["O", 0.7024, 0.0022, 0.8425], ["B", 0.5114, 0.3505, 0.858], ["O", 0.3991, 0.2645, 0.8754], ["O", 0.8467, 0.9847, 0.71], ["O", 0.0988, 0.7688, 0.8902], ["O", 0.406, 0.031, 0.7154], ["O", 0.7218, 0.8734, 0.7726], ["O", 0.033, 0.4499, 0.6964], ["O", 0.0002, 0.9744, 0.6579], ["O", 0.4892, 0.9997, 0.7618], ["O", 0.142, 0.4715, 0.9001], ["O", 0.1845, 0.8194, 0.7922], ["Sm", 0.4582, 0.2539, 0.9251], ["Sm", 0.289, 0.0203, 0.757], ["B", 0.7659, 0.7979, 0.7895], ["O", 0.7688, 0.481, 0.7931], ["Sm", 0.2549, 0.0181, 0.8662], ["O", 0.0839, 0.0576, 0.866], ["Sm", 0.5456, 0.2938, 0.7957], ["O", 0.8518, 0.4637, 0.8978], ["B", 0.6576, 0.1439, 0.9496], ["O", 0.4342, 0.7366, 0.7883], ["O", 0.3135, 0.5613, 0.7337], ["O", 0.2952, 0.1423, 0.9619], ["O", 0.3952, 0.7679, 0.8997], ["O", 0.6608, 0.1966, 0.808], ["O", 0.6627, 0.6612, 0.7178], ["O", 0.9987, 0.4688, 0.767], ["B", 0.9761, 0.7642, 0.8801], ["Sm", 0.7298, 0.5557, 0.7471], ["O", 0.9617, 0.7849, 0.8509], ["O", 0.3353, 0.6892, 0.961], ["Sm", 0.621, 0.9847, 0.7967], ["O", 0.9476, 0.0295, 0.8091], ["O", 0.6364, 0.263, 0.9576], ["O", 0.1874, 0.1401, 0.7679], ["O", 0.3942, 0.0392, 0.9035], ["B", 0.1807, 0.1368, 0.9471], ["O", 0.6494, 0.3797, 0.8649], ["Sm", 0.2963, 0.5063, 0.9375], ["O", 0.1284, 0.3393, 0.9606], ["Sm", 0.8247, 0.7949, 0.6851], ["O", 0.372, 0.216, 0.6604], ["O", 0.0342, 0.2709, 0.8221], ["O", 0.5251, 0.53, 0.7714], ["Sm", 0.2501, 0.4938, 0.6871], ["O", 0.4714, 0.2674, 0.7505], ["O", 0.9322, 0.6894, 0.7155], ["B", 0.383, 0.3386, 0.6715], ["O", 0.7983, 0.1664, 0.962], ["O", 0.8523, 0.1574, 0.6594], ["O", 0.4505, 0.4666, 0.658], ["O", 0.225, 0.2132, 0.9214], ["O", 0.2357, 0.4327, 0.7914], ["Sm", 0.6609, 0.6633, 0.9277], ["O", 0.0439, 0.0497, 0.9569], ["Sm", 0.5888, 0.9784, 0.8812], ["Sm", 0.4679, 0.5868, 0.815], ["O", 0.2377, 0.4492, 0.843], ["O", 0.9481, 0.1763, 0.8996], ["O", 0.4798, 0.4897, 0.9568], ["O", 0.0645, 0.2397, 0.7286], ["O", 0.0831, 0.9229, 0.7302], ["Sm", 0.9688, 0.0243, 0.7531], ["O", 0.3296, 0.6763, 0.66], ["O", 0.1538, 0.8202, 0.9588], ["O", 0.8136, 0.6619, 0.96], ["O", 0.6997, 0.3394, 0.6604], ["O", 0.2814, 0.8503, 0.8414], ["Sm", 0.8768, 0.3603, 0.8064], ["O", 0.8751, 0.748, 0.8997], ["O", 0.8138, 0.6385, 0.6555], ["O", 0.3386, 0.0483, 0.8125], ["O", 0.124, 0.7694, 0.6593], ["O", 0.4516, 0.7062, 0.8556], ["O", 0.4626, 0.5909, 0.9004], ["B", 0.4448, 0.6865, 0.8851], ["Sm", 0.948, 0.6827, 0.8099], ["Sm", 0.3057, 0.3459, 0.7493], ["O", 0.6416, 0.4574, 0.9123], ["B", 0.5163, 0.0072, 0.7308], ["O", 0.8776, 0.1676, 0.7816], ["Sm", 0.2169, 0.6379, 0.7656], ["B", 0.9528, 0.15, 0.8039], ["Sm", 0.5363, 0.7164, 0.7433], ["Sm", 0.0273, 0.1511, 0.6823], ["B", 0.7191, 0.4359, 0.8917]]}, "structure_after_r2scan": {"lattice_angstrom": [[9.567, 5.524, 0.0], [-9.567, 5.524, 0.0], [0.0, 0.0, 45.432]], "sites_fractional": [["Ga", 0.0034, 0.5001, 0.6072], ["Ga", 0.152, 0.8218, 0.619], ["Ga", 0.9994, 0.9961, 0.6179], ["Ga", 0.1687, 0.3348, 0.6144], ["Ga", 0.3377, 0.6716, 0.6177], ["Ga", 0.3347, 0.169, 0.6179], ["Ga", 0.498, 0.4969, 0.6178], ["Ga", 0.667, 0.8313, 0.6175], ["Ga", 0.4971, 0.0017, 0.6181], ["Ga", 0.6684, 0.3305, 0.6187], ["Ga", 0.8283, 0.665, 0.6162], ["Ga", 0.8357, 0.1655, 0.6184], ["N", 0.1705, 0.6677, 0.6019], ["N", 0.3247, 0.9953, 0.6052], ["N", 0.1673, 0.1651, 0.6031], ["N", 0.3356, 0.5045, 0.6027], ["N", 0.5019, 0.8373, 0.6035], ["N", 0.5035, 0.3329, 0.6034], ["N", 0.6607, 0.6626, 0.6028], ["N", 0.8346, 0.9993, 0.6032], ["N", 0.6677, 0.1646, 0.6038], ["N", 0.8341, 0.4985, 0.6025], ["N", 0.9955, 0.8298, 0.6024], ["N", 0.9985, 0.3305, 0.6018], ["Ga", 0.1702, 0.6699, 0.5592], ["Ga", 0.3321, 0.9995, 0.5616], ["Ga", 0.1667, 0.1652, 0.5605], ["Ga", 0.3347, 0.5017, 0.5603], ["Ga", 0.501, 0.8346, 0.5609], ["Ga", 0.5005, 0.3335, 0.5608], ["Ga", 0.6651, 0.6662, 0.5604], ["Ga", 0.8335, 0.9996, 0.5608], ["Ga", 0.6668, 0.1662, 0.5611], ["Ga", 0.8307, 0.4997, 0.5594], ["Ga", 0.9998, 0.8335, 0.5604], ["Ga", 0.9992, 0.3302, 0.5589], ["N", 0.0, 0.5, 0.5463], ["N", 0.1667, 0.8333, 0.5463], ["N", 0.0, 0.0, 0.5463], ["N", 0.1667, 0.3333, 0.5463], ["N", 0.3333, 0.6667, 0.5463], ["N", 0.3333, 0.1667, 0.5463], ["N", 0.5, 0.5, 0.5463], ["N", 0.6667, 0.8333, 0.5463], ["N", 0.5, 0.0, 0.5463], ["N", 0.6667, 0.3333, 0.5463], ["N", 0.8333, 0.6667, 0.5463], ["N", 0.8333, 0.1667, 0.5463], ["Ga", 0.0, 0.5, 0.5032], ["Ga", 0.1667, 0.8333, 0.5032], ["Ga", 0.0, 0.0, 0.5032], ["Ga", 0.1667, 0.3333, 0.5032], ["Ga", 0.3333, 0.6667, 0.5032], ["Ga", 0.3333, 0.1667, 0.5032], ["Ga", 0.5, 0.5, 0.5032], ["Ga", 0.6667, 0.8333, 0.5032], ["Ga", 0.5, 0.0, 0.5032], ["Ga", 0.6667, 0.3333, 0.5032], ["Ga", 0.8333, 0.6667, 0.5032], ["Ga", 0.8333, 0.1667, 0.5032], ["N", 0.1667, 0.6667, 0.4892], ["N", 0.3333, 1.0, 0.4892], ["N", 0.1667, 0.1667, 0.4892], ["N", 0.3333, 0.5, 0.4892], ["N", 0.5, 0.8333, 0.4892], ["N", 0.5, 0.3333, 0.4892], ["N", 0.6667, 0.6667, 0.4892], ["N", 0.8333, 1.0, 0.4892], ["N", 0.6667, 0.1667, 0.4892], ["N", 0.8333, 0.5, 0.4892], ["N", 0.0, 0.8333, 0.4892], ["N", 1.0, 0.3333, 0.4892], ["Ga", 0.1667, 0.6667, 0.4461], ["Ga", 0.3333, 1.0, 0.4461], ["Ga", 0.1667, 0.1667, 0.4461], ["Ga", 0.3333, 0.5, 0.4461], ["Ga", 0.5, 0.8333, 0.4461], ["Ga", 0.5, 0.3333, 0.4461], ["Ga", 0.6667, 0.6667, 0.4461], ["Ga", 0.8333, 1.0, 0.4461], ["Ga", 0.6667, 0.1667, 0.4461], ["Ga", 0.8333, 0.5, 0.4461], ["Ga", 0.0, 0.8333, 0.4461], ["Ga", 1.0, 0.3333, 0.4461], ["N", 0.0, 0.5, 0.432], ["N", 0.1667, 0.8333, 0.432], ["N", 0.0, 0.0, 0.432], ["N", 0.1667, 0.3333, 0.432], ["N", 0.3333, 0.6667, 0.432], ["N", 0.3333, 0.1667, 0.432], ["N", 0.5, 0.5, 0.432], ["N", 0.6667, 0.8333, 0.432], ["N", 0.5, 0.0, 0.432], ["N", 0.6667, 0.3333, 0.432], ["N", 0.8333, 0.6667, 0.432], ["N", 0.8333, 0.1667, 0.432], ["Ga", 0.0, 0.5, 0.3889], ["Ga", 0.1667, 0.8333, 0.3889], ["Ga", 0.0, 0.0, 0.3889], ["Ga", 0.1667, 0.3333, 0.3889], ["Ga", 0.3333, 0.6667, 0.3889], ["Ga", 0.3333, 0.1667, 0.3889], ["Ga", 0.5, 0.5, 0.3889], ["Ga", 0.6667, 0.8333, 0.3889], ["Ga", 0.5, 0.0, 0.3889], ["Ga", 0.6667, 0.3333, 0.3889], ["Ga", 0.8333, 0.6667, 0.3889], ["Ga", 0.8333, 0.1667, 0.3889], ["N", 0.1667, 0.6667, 0.3748], ["N", 0.3333, 1.0, 0.3748], ["N", 0.1667, 0.1667, 0.3748], ["N", 0.3333, 0.5, 0.3748], ["N", 0.5, 0.8333, 0.3748], ["N", 0.5, 0.3333, 0.3748], ["N", 0.6667, 0.6667, 0.3748], ["N", 0.8333, 1.0, 0.3748], ["N", 0.6667, 0.1667, 0.3748], ["N", 0.8333, 0.5, 0.3748], ["N", 0.0, 0.8333, 0.3748], ["N", 1.0, 0.3333, 0.3748], ["H", 0.3333, 1.0, 0.3524], ["H", 0.1667, 0.1667, 0.3524], ["H", 0.3333, 0.5, 0.3524], ["H", 0.5, 0.8333, 0.3524], ["H", 0.6667, 0.6667, 0.3524], ["H", 0.6667, 0.1667, 0.3524], ["H", 0.8333, 0.5, 0.3524], ["H", 0.0, 0.8333, 0.3524], ["H", 1.0, 0.3333, 0.3524], ["Ga", 0.9993, 0.5008, 0.0003], ["Ga", 0.1645, 0.8307, 0.0015], ["Ga", 0.014, 0.0053, 0.0004], ["Ga", 0.1574, 0.3319, 0.9995], ["Ga", 0.3342, 0.6719, 0.0021], ["Ga", 0.3351, 0.1658, 0.0027], ["Ga", 0.4985, 0.4983, 0.9978], ["Ga", 0.666, 0.8316, 0.9989], ["Ga", 0.5061, 0.0039, 0.0021], ["Ga", 0.6693, 0.3311, 0.0007], ["Ga", 0.8277, 0.6693, 0.0016], ["Ga", 0.8319, 0.1681, 0.0024], ["N", 0.1646, 0.6656, 0.0155], ["N", 0.3346, 0.9979, 0.0147], ["N", 0.1711, 0.1726, 0.015], ["N", 0.3309, 0.4988, 0.0129], ["N", 0.5045, 0.8372, 0.0149], ["N", 0.5027, 0.3345, 0.0135], ["N", 0.6595, 0.6643, 0.0147], ["N", 0.8407, 0.0014, 0.0124], ["N", 0.6679, 0.1674, 0.0167], ["N", 0.8316, 0.5019, 0.0141], ["N", 0.0001, 0.8353, 0.0148], ["N", 0.9956, 0.3342, 0.0154], ["Ga", 0.166, 0.6661, 0.0577], ["Ga", 0.3336, 0.9992, 0.0576], ["Ga", 0.1669, 0.1679, 0.0576], ["Ga", 0.3333, 0.4994, 0.0563], ["Ga", 0.5012, 0.834, 0.0574], ["Ga", 0.5012, 0.3347, 0.0568], ["Ga", 0.6649, 0.666, 0.0571], ["Ga", 0.8343, 0.9996, 0.0565], ["Ga", 0.6668, 0.167, 0.0584], ["Ga", 0.8333, 0.5001, 0.057], ["Ga", 1.0, 0.8337, 0.0575], ["Ga", 0.9999, 0.334, 0.0576], ["N", 0.0, 0.5, 0.0713], ["N", 0.1667, 0.8333, 0.0713], ["N", 0.0, 0.0, 0.0713], ["N", 0.1667, 0.3333, 0.0713], ["N", 0.3333, 0.6667, 0.0713], ["N", 0.3333, 0.1667, 0.0713], ["N", 0.5, 0.5, 0.0713], ["N", 0.6667, 0.8333, 0.0713], ["N", 0.5, 0.0, 0.0713], ["N", 0.6667, 0.3333, 0.0713], ["N", 0.8333, 0.6667, 0.0713], ["N", 0.8333, 0.1667, 0.0713], ["Ga", 0.0, 0.5, 0.1143], ["Ga", 0.1667, 0.8333, 0.1143], ["Ga", 0.0, 0.0, 0.1143], ["Ga", 0.1667, 0.3333, 0.1143], ["Ga", 0.3333, 0.6667, 0.1143], ["Ga", 0.3333, 0.1667, 0.1143], ["Ga", 0.5, 0.5, 0.1143], ["Ga", 0.6667, 0.8333, 0.1143], ["Ga", 0.5, 0.0, 0.1143], ["Ga", 0.6667, 0.3333, 0.1143], ["Ga", 0.8333, 0.6667, 0.1143], ["Ga", 0.8333, 0.1667, 0.1143], ["N", 0.1667, 0.6667, 0.1284], ["N", 0.3333, 1.0, 0.1284], ["N", 0.1667, 0.1667, 0.1284], ["N", 0.3333, 0.5, 0.1284], ["N", 0.5, 0.8333, 0.1284], ["N", 0.5, 0.3333, 0.1284], ["N", 0.6667, 0.6667, 0.1284], ["N", 0.8333, 1.0, 0.1284], ["N", 0.6667, 0.1667, 0.1284], ["N", 0.8333, 0.5, 0.1284], ["N", 0.0, 0.8333, 0.1284], ["N", 1.0, 0.3333, 0.1284], ["Ga", 0.1667, 0.6667, 0.1715], ["Ga", 0.3333, 1.0, 0.1715], ["Ga", 0.1667, 0.1667, 0.1715], ["Ga", 0.3333, 0.5, 0.1715], ["Ga", 0.5, 0.8333, 0.1715], ["Ga", 0.5, 0.3333, 0.1715], ["Ga", 0.6667, 0.6667, 0.1715], ["Ga", 0.8333, 1.0, 0.1715], ["Ga", 0.6667, 0.1667, 0.1715], ["Ga", 0.8333, 0.5, 0.1715], ["Ga", 0.0, 0.8333, 0.1715], ["Ga", 1.0, 0.3333, 0.1715], ["N", 0.0, 0.5, 0.1856], ["N", 0.1667, 0.8333, 0.1856], ["N", 0.0, 0.0, 0.1856], ["N", 0.1667, 0.3333, 0.1856], ["N", 0.3333, 0.6667, 0.1856], ["N", 0.3333, 0.1667, 0.1856], ["N", 0.5, 0.5, 0.1856], ["N", 0.6667, 0.8333, 0.1856], ["N", 0.5, 0.0, 0.1856], ["N", 0.6667, 0.3333, 0.1856], ["N", 0.8333, 0.6667, 0.1856], ["N", 0.8333, 0.1667, 0.1856], ["Ga", 0.0, 0.5, 0.2287], ["Ga", 0.1667, 0.8333, 0.2287], ["Ga", 0.0, 0.0, 0.2287], ["Ga", 0.1667, 0.3333, 0.2287], ["Ga", 0.3333, 0.6667, 0.2287], ["Ga", 0.3333, 0.1667, 0.2287], ["Ga", 0.5, 0.5, 0.2287], ["Ga", 0.6667, 0.8333, 0.2287], ["Ga", 0.5, 0.0, 0.2287], ["Ga", 0.6667, 0.3333, 0.2287], ["Ga", 0.8333, 0.6667, 0.2287], ["Ga", 0.8333, 0.1667, 0.2287], ["N", 0.1667, 0.6667, 0.2428], ["N", 0.3333, 1.0, 0.2428], ["N", 0.1667, 0.1667, 0.2428], ["N", 0.3333, 0.5, 0.2428], ["N", 0.5, 0.8333, 0.2428], ["N", 0.5, 0.3333, 0.2428], ["N", 0.6667, 0.6667, 0.2428], ["N", 0.8333, 1.0, 0.2428], ["N", 0.6667, 0.1667, 0.2428], ["N", 0.8333, 0.5, 0.2428], ["N", 0.0, 0.8333, 0.2428], ["N", 1.0, 0.3333, 0.2428], ["H", 0.3333, 1.0, 0.2652], ["H", 0.1667, 0.1667, 0.2652], ["H", 0.3333, 0.5, 0.2652], ["H", 0.5, 0.8333, 0.2652], ["H", 0.6667, 0.6667, 0.2652], ["H", 0.6667, 0.1667, 0.2652], ["H", 0.8333, 0.5, 0.2652], ["H", 0.0, 0.8333, 0.2652], ["H", 1.0, 0.3333, 0.2652], ["O", 0.7636, 0.4072, 0.7157], ["Sm", 0.6701, 0.9999, 0.6817], ["O", 0.3199, 0.3261, 0.698], ["Sm", 0.8922, 0.3019, 0.7323], ["O", 0.6773, 0.1666, 0.919], ["O", 0.7174, 0.8846, 0.9005], ["Sm", 0.5492, 0.2507, 0.6977], ["Sm", 0.9248, 0.3393, 0.9248], ["O", 0.4878, 0.8788, 0.7175], ["Sm", 0.3016, 0.8528, 0.6843], ["Sm", 0.8992, 0.522, 0.6773], ["O", 0.6754, 0.8352, 0.9591], ["B", 0.2573, 0.8815, 0.816], ["B", 0.1637, 0.3935, 0.8198], ["O", 0.9876, 0.5023, 0.9603], ["O", 0.0087, 0.5428, 0.8301], ["O", 0.4974, 0.4072, 0.8328], ["Sm", 0.9667, 0.6653, 0.9363], ["Sm", 0.157, 0.2792, 0.8803], ["Sm", 0.8643, 0.934, 0.8575], ["O", 0.1647, 0.3389, 0.6537], ["O", 0.6491, 0.1291, 0.7207], ["O", 0.856, 0.7709, 0.7743], ["B", 0.0469, 0.7847, 0.7249], ["O", 0.7398, 0.749, 0.8203], ["Sm", 0.3382, 0.8688, 0.9358], ["O", 0.5326, 0.0306, 0.9609], ["O", 0.1596, 0.7653, 0.7314], ["O", 0.6732, 0.8276, 0.6573], ["Sm", 0.8648, 0.0153, 0.9368], ["O", 0.4897, 0.014, 0.6586], ["Sm", 0.1478, 0.6194, 0.8671], ["O", 0.7275, 0.0285, 0.845], ["B", 0.5461, 0.3782, 0.8577], ["O", 0.4523, 0.2775, 0.876], ["O", 0.8397, 0.9958, 0.7119], ["O", 0.1202, 0.7974, 0.8962], ["O", 0.3987, 0.0374, 0.7168], ["O", 0.7134, 0.8725, 0.7788], ["O", 0.0387, 0.4428, 0.6967], ["O", 0.0032, 0.9805, 0.6578], ["O", 0.4935, 0.0109, 0.7622], ["O", 0.136, 0.4633, 0.9024], ["O", 0.1634, 0.7989, 0.7943], ["Sm", 0.4955, 0.2577, 0.925], ["Sm", 0.2696, 0.9892, 0.7585], ["B", 0.7679, 0.7977, 0.7917], ["O", 0.7417, 0.463, 0.7937], ["Sm", 0.2727, 0.0276, 0.8646], ["O", 0.0996, 0.0702, 0.8663], ["Sm", 0.5129, 0.2782, 0.7947], ["O", 0.8991, 0.5007, 0.8922], ["B", 0.6633, 0.1561, 0.9509], ["O", 0.4177, 0.7399, 0.7911], ["O", 0.3105, 0.5665, 0.7348], ["O", 0.3195, 0.149, 0.962], ["O", 0.383, 0.749, 0.8996], ["O", 0.624, 0.1841, 0.815], ["O", 0.6474, 0.6584, 0.7173], ["O", 0.9699, 0.4548, 0.7683], ["B", 0.0018, 0.7925, 0.8834], ["Sm", 0.7126, 0.5388, 0.7465], ["O", 0.9968, 0.7994, 0.8537], ["O", 0.3376, 0.6928, 0.9624], ["Sm", 0.5921, 0.971, 0.8027], ["O", 0.9623, 0.0379, 0.8102], ["O", 0.663, 0.2841, 0.9611], ["O", 0.2101, 0.1447, 0.7698], ["O", 0.4106, 0.0384, 0.9015], ["B", 0.2028, 0.1358, 0.947], ["O", 0.6943, 0.4463, 0.8621], ["Sm", 0.2983, 0.5068, 0.9385], ["O", 0.1186, 0.3259, 0.9602], ["Sm", 0.8265, 0.7989, 0.6865], ["O", 0.3543, 0.209, 0.6585], ["O", 0.0337, 0.2721, 0.8261], ["O", 0.5166, 0.5386, 0.7736], ["Sm", 0.2632, 0.511, 0.6863], ["O", 0.5046, 0.3126, 0.7456], ["O", 0.9229, 0.6803, 0.715], ["B", 0.3689, 0.3327, 0.6695], ["O", 0.7948, 0.1568, 0.9616], ["O", 0.8593, 0.1659, 0.6584], ["O", 0.45, 0.463, 0.6576], ["O", 0.2375, 0.2079, 0.9211], ["O", 0.2228, 0.4322, 0.7931], ["Sm", 0.6595, 0.6703, 0.9264], ["O", 0.0687, 0.0454, 0.9583], ["Sm", 0.5957, 0.9829, 0.8833], ["Sm", 0.463, 0.592, 0.8176], ["O", 0.2346, 0.4688, 0.8443], ["O", 0.9431, 0.1692, 0.8999], ["O", 0.4882, 0.4896, 0.9568], ["O", 0.0683, 0.2396, 0.7326], ["O", 0.067, 0.918, 0.728], ["Sm", 0.9689, 0.0283, 0.756], ["O", 0.3364, 0.6942, 0.6579], ["O", 0.1522, 0.8232, 0.9614], ["O", 0.8179, 0.6885, 0.9621], ["O", 0.6976, 0.3374, 0.6579], ["O", 0.281, 0.8343, 0.842], ["Sm", 0.8497, 0.3426, 0.81], ["O", 0.8943, 0.7815, 0.9005], ["O", 0.8038, 0.6377, 0.655], ["O", 0.325, 0.0257, 0.8126], ["O", 0.1084, 0.758, 0.6571], ["O", 0.5026, 0.7448, 0.8575], ["O", 0.4538, 0.5764, 0.8969], ["B", 0.448, 0.6866, 0.8839], ["Sm", 0.9141, 0.6696, 0.8127], ["Sm", 0.3086, 0.3545, 0.7489], ["O", 0.6952, 0.4796, 0.9137], ["B", 0.5122, 0.0143, 0.7308], ["O", 0.8728, 0.1664, 0.7855], ["Sm", 0.1937, 0.6201, 0.7683], ["B", 0.9531, 0.1523, 0.807], ["Sm", 0.5363, 0.7318, 0.7448], ["Sm", 0.0412, 0.1638, 0.6839], ["B", 0.7638, 0.4753, 0.8891]]}, "definitions": "The barrier for holes is the channel's valence edge less the insulator's, and that for electrons is the insulator's conduction edge less the channel's. By our own rule, the glass's valence edge passes over one filled level for every 20 anions, which in oxides usually puts it 0.2 to 0.7 eV under the highest, and with nitrogen can put it further. Its conduction edge passes over up to as many empty levels that are spread over fewer than ten atoms.", "run_times": ["r²SCAN and HSE06 on the channel's crystal in our DFT code (4 atoms): 11 s on 16 vCPUs (Intel Xeon).", "melt, quench and vibrations of the glass with PET-MAD, 6 runs (100 atoms): 1,105 to 3,260 s each on 4 vCPUs (AMD EPYC, Intel Xeon).", "r²SCAN relaxation of the glass in our DFT code, 6 runs (100 atoms): 294 to 645 s each on 16 vCPUs (AMD EPYC, Intel Xeon).", "levels of the glass in our DFT code, once with HSE06 and twice with dielectric-dependent PBE0, 6 runs (100 atoms): 169 to 279 s each on 16 vCPUs (AMD EPYC, Intel Xeon).", "melt and quench of the insulator on the channel with PET-MAD, 10 runs (287 atoms): 917 to 2,361 s each on 16 vCPUs (AMD EPYC, Intel Xeon).", "r²SCAN relaxation of the stack in our DFT code, 10 runs (377 atoms): 479 to 1,450 s each on 16 vCPUs (AMD EPYC, Intel Xeon)."]}